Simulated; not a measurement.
{"formula": "AgAl5Se8", "space_group": "P-42m", "property": "lattice thermal conductivity", "of": {"temperature_K": 600}, "method": {"name": "the phonons' Boltzmann equation with three-phonon, four-phonon and isotope scattering, and wave-like tunnelling between branches, on forces from r²SCAN+rVV10", "program": "The DFT code, phono3py 4.13 and FourPhonon 1.3, with our own scripts for the force constants", "known_error": "In our test of r²SCAN near 300 K on 44 crystals that are bonded in three dimensions, it lay typically 13% above single crystals' measured values and 50% above polycrystals', and one in ten was off by a factor of 2."}, "notes": ["The crystal is taken as perfectly ordered, and any mixing of its elements on one kind of site, as in a solid solution, would usually lower the conductivity, and greatly if their masses differ widely.", "The conductivity is a mean over directions, for the perfect lattice as it is at 0 K, whether or not that survives to this temperature.", "The force constants were fitted to the forces in 100 randomly displaced supercells, with Born charges found by perturbation theory with r²SCAN.", "The strongest bonds set the cubic forces' share, which says little of a loosely held atom.", "The carriers' medians are weighted by the heat that each mode carries, and that of the free path needn't be the product of the other two. These medians follow whichever modes still carry the heat, so more scattering can raise them.", "The carriers' speed along a direction is only its part that way, and the figures that name no direction are of the mean.", "Branches are counted from the lowest at each wavevector.", "The phonons' mesh has 605 wavevectors, and a listed mode's share of the heat is that of all its equivalent wavevectors together. The modes nearest Γ also stand for the longer waves that the mesh misses, so their shares, and those of the lowest frequencies, depend on the mesh. The four-phonon rates are sampled at random, so the lifetime and share of a mode that is scattered mostly that way can be far off.", "Tunnelling between branches is in the conductivity, and is left out of the shares of the heat and of the medians.", "An element's sites are numbered in the order in which the structure lists them.", "Wavevectors q are in the reciprocal axes of the conventional cell.", "The remaining notes are on the crystal's structure and ground state.", "r²SCAN+rVV10 puts Cu's and Ag's filled d levels too high, so such a compound's gap is typically 0.6 to 1.1 eV too narrow, and can close."], "values": {"conductivity_W_per_m_K": 1.3, "conductivity_by_axis_W_per_m_K": {"a": 1.7, "b": 1.7, "c": 0.44}, "isotopically_pure_conductivity_W_per_m_K": 1.3, "conductivity_in_100_nm_grains_W_per_m_K": 1.1, "conductivity_by_axis_within_one_100_nm_grain_W_per_m_K": {"a": 1.5, "b": 1.5, "c": 0.32}, "frequency_below_which_heat_is_carried_in_100_nm_grains_cm-1": {"50%": 63, "90%": 163}, "percent_of_heat_by_the_lowest_three_branches_in_100_nm_grains": 35, "lattice_thermal_diffusivity_mm2_per_s": 0.78, "isochoric_heat_capacity_MJ_per_m3_K": 1.65, "heat_carriers": {"median_free_path_nm": 8.3, "median_speed_km_per_s": 1.7, "median_lifetime_ps": 4.6, "percent_of_heat_capacity_that_carries_half_the_heat": 1.8}, "heat_carriers_along_the_best_direction": {"median_speed_km_per_s": 1.4, "median_lifetime_ps": 4.4, "percent_of_heat_capacity_that_carries_half_the_heat": 1.6}, "heat_carriers_along_the_worst_direction": {"median_speed_km_per_s": 1.5, "median_lifetime_ps": 24, "percent_of_heat_capacity_that_carries_half_the_heat": 0.06}, "frequency_below_which_heat_is_carried_cm-1": {"50%": 53, "90%": 121}, "percent_of_heat_by_frequency_cm-1": {"0 to 50": 47, "50 to 100": 35, "100 to 150": 9, "150 to 200": 2, "200 to 250": 0, "250 to 300": 1, "300 to 350": 2, "over 350": 3}, "percent_of_heat_by_branch": {"1": 19, "2": 15, "3": 11, "4": 8, "5": 6, "6": 5, "7 to 42": 36}, "modes_that_carry_the_most_heat": [{"branch": 3, "at": "q = (1/11, 0, 0)", "equivalent_wavevectors": 4, "frequency_cm-1": 22, "speed_km_per_s": 3.7, "lifetime_ps": 24, "percent_of_heat": 4.5}, {"branch": 1, "at": "q = (1/11, 0, 0)", "equivalent_wavevectors": 4, "frequency_cm-1": 11, "speed_km_per_s": 2.1, "lifetime_ps": 69, "percent_of_heat": 4.3}, {"branch": 1, "at": "q = (1/11, 0, 1/5)", "equivalent_wavevectors": 8, "frequency_cm-1": 15, "speed_km_per_s": 1.7, "lifetime_ps": 40, "percent_of_heat": 2.8}, {"branch": 2, "at": "q = (1/11, 0, 0)", "equivalent_wavevectors": 4, "frequency_cm-1": 17, "speed_km_per_s": 2.7, "lifetime_ps": 25, "percent_of_heat": 2.5}, {"branch": 2, "at": "q = (1/11, 1/11, 0)", "equivalent_wavevectors": 4, "frequency_cm-1": 19, "speed_km_per_s": 2.5, "lifetime_ps": 30, "percent_of_heat": 2.3}, {"branch": 1, "at": "q = (1/11, 1/11, 0)", "equivalent_wavevectors": 4, "frequency_cm-1": 13, "speed_km_per_s": 1.6, "lifetime_ps": 68, "percent_of_heat": 2.1}, {"branch": 3, "at": "q = (0, 0, 1/5)", "equivalent_wavevectors": 2, "frequency_cm-1": 20, "speed_km_per_s": 3.3, "lifetime_ps": 24, "percent_of_heat": 1.9}, {"branch": 3, "at": "q = (1/11, 0, 1/5)", "equivalent_wavevectors": 8, "frequency_cm-1": 28, "speed_km_per_s": 2.9, "lifetime_ps": 8.9, "percent_of_heat": 1.8}], "heat_capacity_weighted_anharmonic_linewidth_percent_of_frequency": 3.9, "cubic_forces_at_classical_thermal_displacements_percent_of_harmonic": 25, "four_phonon_percent_of_heat_carrying_phonons_scattering": 27, "tunnelling_percent_of_conductivity": 17}, "structure": {"cell": {"a": 5.447, "c": 11.552}, "sites": [["Ag", "1a", 0, 0, 0], ["Al", "1b", 0.5, 0.5, 0.5], ["Al", "4m", 0, 0.5, 0.2562], ["Se", "4n", 0.2362, 0.2362, 0.3885], ["Se", "4n", 0.2689, 0.2689, 0.8611]], "relaxed_in": "r²SCAN+rVV10", "starting_structure": "a calculated one, made by putting other elements into a structure from the Materials Project or the Crystallography Open Database and relaxing it with the learned potential PET-OMat"}, "ground_state": {"method": "r²SCAN+rVV10", "program": "dft", "energy_above_hull_meV_per_atom": 14, "magnetic_order": "none"}, "notes_on_the_results": {"notes": ["The conductivity would be 35% higher without four-phonon scattering, and 1% lower in the relaxation-time approximation.", "Our own correction for the longest sound waves, which phono3py's mesh samples poorly, gives 9% of the conductivity.", "The grains' walls are taken to scatter every phonon. The conductivity in grains includes 0.22 W/(m K) of tunnelling, which was calculated again with the walls' scattering added to the modes' widths. The values by axis within one grain include tunnelling.", "Tunnelling isn't calculated again for the mean values without four-phonon scattering and with one isotope of each element, but is held at 0.22 W/(m K).", "By the fitted force constants, the lowest optical mode at Γ is 41 cm⁻¹, moving the atoms mostly perpendicular to c, with 47% of its kinetic energy on Se (37% on Se2 and 10% on Se1) and 46% on Ag; and the lowest mode of the waves that double the cell, at Z, is 19 cm⁻¹, moving the atoms mostly perpendicular to c, with 67% of its kinetic energy on Se (35% on Se1 and 32% on Se2), 19% on Ag and 14% on Al (11% on Al2). Under 40 cm⁻¹ the fit can be off by tens of cm⁻¹, and can hide a weak instability. A mode can be low because its atoms are heavy, so these shares needn't show which atom is held most loosely.", "A separate calculation of its harmonic spectrum, by frozen waves, found no imaginary mode at its own wavevectors."]}, "run_times": {"this_property": ["Drawing of randomly displaced supercells: 2 s on 4 vCPUs (AMD EPYC).", "r²SCAN+rVV10 single point, 104 runs: from 11 s (42 atoms, 6 k-points) to 39 s (70 atoms, 10 k-points) on 16 vCPUs (AMD EPYC), summing to 38 min.", "r²SCAN DFPT permittivity and Born charges with their ground state (14 atoms, 75 k-points, further k-points of its own for the field's response): 28 s on 16 vCPUs (AMD EPYC).", "phono3py and FourPhonon, phonon Boltzmann transport with three-phonon scattering and randomly sampled four-phonon processes, after a fit of force constants to given forces (14 atoms, 605 three-phonon q-points): 3.3 min on 16 vCPUs (AMD EPYC).", "Together these used 11 vCPU-hours."]}}